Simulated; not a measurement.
{"formula": "CdSb", "space_group": "Pbca", "property": "the elastic constants, and the bulk, shear and Young's moduli", "method": {"name": "small strains, starting from the crystal as relaxed in rev-vdW-DF2", "program": "VASP 6.6.1", "run_in": "rev-vdW-DF2", "as_run": ["VASP strained the relaxed crystal, in rev-vdW-DF2."], "in_general": "The cell is strained slightly along each independent direction, its atoms are relaxed, and the elastic constants are read from the stresses, in the ground state's own method and magnetic order. The moduli are Hill's means for a dense polycrystal at 0 K. They say how a perfect crystal gives at first, and nothing of when it yields or breaks. Our DFT code, VASP or ABINIT gives the forces and stresses, and our own scripts fit the constants to them. Outside our DFT code they also relax the atoms, and they correct VASP's stress for its cutoff."}, "notes": ["VASP strained the relaxed crystal, in rev-vdW-DF2."], "structure": {"cell": {"a": 6.553, "b": 8.339, "c": 8.622}, "sites": [["Cd", "8c", 0.0475, 0.1215, 0.1333], ["Sb", "8c", 0.1398, 0.5743, 0.8958]], "relaxed_in": "rev-vdW-DF2", "starting_structure": "a measured one from the Crystallography Open Database"}, "values": {"bulk_modulus_in_GPa": 42, "shear_modulus_in_GPa": 18, "Young's_modulus_in_GPa": 47}, "notes_on_the_results": {"notes": ["Elastic constants in GPa (atoms relaxed under strains of about 1%, x along a and y in the plane of a and b): C₁₁ = 60.7, C₁₂ = 32.7, C₁₃ = 27.7, C₂₂ = 73.1, C₂₃ = 30.7, C₃₃ = 67.0, C₄₄ = 12.0, C₅₅ = 23.8, C₆₆ = 19.2.", "A polycrystal, by Hill's mean: bulk modulus 42.4 GPa, shear modulus 17.8 GPa, Young's modulus 46.9 GPa, Poisson's ratio 0.32."]}, "run_times": {"this_calculation": ["The learned potential PET-OMat, finite-difference Hessian to precondition DFT's relaxation, 7 runs (16 atoms): 7 to 10 s each on 4 vCPUs (AMD EPYC), summing to 63 s.", "VASP, rev-vdW-DF2 relaxation in a fixed cell for the elastic constants, 7 runs (16 atoms, 441 k-points): from 10 min (2 steps) to 53 min (4 steps) on 32 vCPUs, summing to 4.3 h.", "VASP, rev-vdW-DF2 single point for the elastic constants (16 atoms, 441 k-points): 9.6 min on 32 vCPUs (AMD EPYC).", "Together these used 144 vCPU-hours."]}}